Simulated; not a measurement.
{"formula": "RbCaPO4", "space_group": "P2_1/m", "property": "effective masses", "method": {"name": "r²SCAN without spin–orbit coupling or phonons, as the bare bands' conductivity masses, averaged over each edge's carriers at 300 K", "program": "The DFT code and BoltzTraP2 26.3.1", "known_error": "We have no test on bands as narrow as its holes', whose masses depend strongly on the functional, and whose real carriers often hop as small polarons, while in our tests the electrons' masses of 12 semiconductors were 8% off HSE06's."}, "notes": ["A carrier's mass is the harmonic mean over directions.", "The distance to the next band is the least at one k-point, among the states within 0.1 eV of the edge.", "A density-of-states mass gives the effective density of states at 300 K, and can lie under the conductivity mass where a band isn't parabolic.", "The remaining notes are on the crystal's structure and ground state.", "The gap in r²SCAN is typically 20 to 30% too narrow, by our tests."], "caution": "Some of these results are doubtful; see the notes after them.", "values": {"electron_mass_mₑ": 0.51, "electron_masses_by_direction_mₑ": {"at 8° from the normal to the bc plane": 0.5, "along b": 0.51, "at 8° from c": 0.53}, "electron_density_of_states_mass_mₑ": 0.51, "effective_density_of_conduction_states_at_300_K_per_cm3": 9e+18, "conduction_bottom_at": "Γ", "distance_to_the_next_conduction_band_eV": 1.31, "hole_mass_mₑ": 11, "hole_masses_by_direction_mₑ": {"along b": 8.6, "normal to the bc plane": 9.4, "along c": 26}, "hole_density_of_states_mass_mₑ": 9.4, "effective_density_of_valence_states_at_300_K_per_cm3": 7.3e+20, "valence_top_at": "Γ", "distance_to_the_next_valence_band_eV": 0.0}, "structure": {"cell": {"a": 5.566, "b": 5.644, "c": 7.438, "beta": 107.2}, "sites": [["Rb", "2e", 0.1965, 0.25, 0.4316], ["Ca", "2e", 0.278, 0.25, 0.9596], ["P", "2e", 0.7292, 0.25, 0.835], ["O", "2e", 0.897, 0.25, 0.7037], ["O", "2e", 0.9001, 0.25, 0.041], ["O", "4f", 0.4473, 0.5315, 0.1955]], "relaxed_in": "r²SCAN", "starting_structure": "a calculated one from the Alexandria database"}, "ground_state": {"method": "r²SCAN", "program": "dft", "energy_above_hull_meV_per_atom": 0, "magnetic_order": "none"}, "notes_on_the_results": {"notes": ["A check of the slopes at some points suggests that the interpolation makes the holes about 8% too heavy."]}, "run_times": {"this_property": ["r²SCAN single point with band energies, 5 runs (14 atoms, 48 k-points): from 7 s (bands at 154 k-points) to 11 s (bands at 320 k-points) on 16 vCPUs (AMD EPYC), summing to 44 s.", "BoltzTraP2, band interpolation and Boltzmann transport (14 atoms, 7 bands, 473 irreducible k-points): 9 s on 4 vCPUs (AMD EPYC).", "Together these used 12 vCPU-minutes."]}}